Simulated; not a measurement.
{"formula": "LaAl3H12", "space_group": "R-3m", "property": "electric field gradients and quadrupole couplings", "method": {"name": "r²SCAN", "program": "dft", "known_error": "In our tests on 74 crystals, 83 quadrupole couplings of various elements lay typically 10% from the measured ones, and within 25% four times in five, though small ones can be far off."}, "notes": ["The gradients are for atoms at rest. Vzz is the tensor's principal value of largest size. A coupling is the size of eQVzz/h, for the isotope's tabulated quadrupole moment Q (Stone, IAEA, INDC(NDS)-0833, 2021). A site's number counts its element's sites in the structure's order.", "Our tests had no ²H.", "The remaining notes are on the crystal's structure and ground state.", "The gap in r²SCAN is typically 20 to 30% too narrow, by our tests."], "values": {"sites": {"La": {"Vzz_1e21_V_per_m2": 1.95, "asymmetry": 0.0, "isotope": "139La", "quadrupole_coupling_size_MHz": 9.72, "highest_NQR_line_MHz": 2.08}, "Al": {"Vzz_1e21_V_per_m2": -5.76, "asymmetry": 0.21, "Vzz_axis": "along c (towards a neighbouring H)", "isotope": "27Al", "quadrupole_coupling_size_MHz": 20.4, "highest_NQR_line_MHz": 6.08}, "H1": {"Vzz_1e21_V_per_m2": 0.9, "asymmetry": 0.19, "isotope": "2H", "quadrupole_coupling_size_MHz": 0.062, "highest_NQR_line_MHz": 0.05}, "H2": {"Vzz_1e21_V_per_m2": 0.78, "asymmetry": 0.4, "isotope": "2H", "quadrupole_coupling_size_MHz": 0.054, "highest_NQR_line_MHz": 0.046}}}, "structure": {"cell": {"a": 6.81, "c": 14.786}, "sites": [["La", "3a", 0, 0, 0], ["Al", "9d", 0.5, 0, 0.5], ["H", "18h", 0.117, 0.883, 0.1398], ["H", "18h", 0.1438, 0.8562, 0.7237]], "relaxed_in": "r²SCAN", "starting_structure": "a calculated one from the Alexandria database"}, "ground_state": {"method": "r²SCAN", "program": "dft", "energy_above_hull_meV_per_atom": 50, "magnetic_order": "none"}, "notes_on_the_results": {"notes": ["By Löwdin's projections, Al's p orbital along the axis of Vzz holds 0.74 electrons, and the two across it 0.47 each on average. These counts move charge from anions to cations, so they compare only between sites with like neighbours, and to about 0.03 electron. In our tests such counts followed large changes of a gradient, but not always those of about 10%."]}, "run_times": {"this_property": ["r²SCAN single point with electric field gradients (16 atoms, 6×6×6 k-mesh): 11 s on 4 vCPUs (Intel Xeon).", "r²SCAN single point (16 atoms, 6×6×6 k-mesh): 14 s on 4 vCPUs (Intel Xeon).", "Together these used 1.7 vCPU-minutes."]}}